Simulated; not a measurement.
{"formula": "BaAl2O4", "space_group": "Pnma", "property": "refractive index and optical absorption", "method": {"name": "r²SCAN by independent particles, moved to HSE06's gap, without excitons, local fields, phonons or spin–orbit coupling", "program": "dft", "known_error": "In our tests on 54 crystals with direct gaps over 1.2 eV, it missed the refractive index measured below the gap by 3% on average, while Abbe numbers were about a quarter too high, and absorption near the edge was often only half the measured."}, "notes": ["The remaining notes are on the crystal's structure and ground state.", "The gap in r²SCAN is typically 20 to 30% too narrow, by our tests."], "caution": "The crystal's structure or ground state is in some doubt; see the notes after the results.", "values": {"refractive_index_at_long_wavelengths": 1.85, "electronic_permittivity": 3.44, "refractive_index_at_589_nm": 1.88, "refractive_index_at_589_nm_by_polarisation": {"along a": 1.88, "along b": 1.87, "along c": 1.88}, "birefringence_at_long_wavelengths": 0.004, "birefringence_at_589_nm": 0.009, "abbe_number": 49, "onset_of_direct_absorption_at_1_per_μm_eV": 4.45, "onset_above_band_gap_eV": 0.07, "onset_of_direct_absorption_at_10_per_μm_eV": 6.36, "direct_absorption_at_589_nm_per_μm": 0, "efficiency_of_an_ideal_solar_cell_0.5_μm_thick_by_direct_absorption_percent": 0.0}, "measured": ["Measured on BaAl2O4 (P63): refractive index 1.683 (at 589 nm)."], "structure": {"cell": {"a": 9.163, "b": 2.928, "c": 12.28}, "sites": [["Ba", "4c", 0.2363, 0.25, 0.179], ["Al", "4c", 0.0878, 0.25, 0.428], ["Al", "4c", 0.0834, 0.25, 0.9171], ["O", "4c", 0.0594, 0.25, 0.5747], ["O", "4c", 0.2992, 0.25, 0.8851], ["O", "4c", 0.3864, 0.25, 0.5233], ["O", "4c", 0.4507, 0.25, 0.3218]], "relaxed_in": "r²SCAN", "starting_structure": "a guess, made by putting other elements into a known structure and scaling its cell"}, "ground_state": {"method": "r²SCAN", "program": "dft", "energy_above_hull_meV_per_atom": 321, "magnetic_order": "none"}, "notes_on_the_results": {"notes": ["Every transition is moved up by 0.91 eV, which makes the least direct gap 4.38 eV, as in HSE06. That is also its band gap.", "The transition across r²SCAN's least direct gap, at Γ, is weak: its Kane energy 2|p|²/m is 0.09 eV, as a mean over polarisations (0.00 along a, 0.00 along b and 0.27 along c). Several states lie at each end, and the Kane energy is summed over those at one end. The first transition at that point whose mean Kane energy is 1 eV or more lies 1.01 eV higher.", "Some polarisation reaches 1 per μm at 4.43 eV, and at 5.08 eV all of them do, a spread of 0.65 eV. By axis, it is first reached at 4.43 eV along a, 5.08 eV along b and 4.94 eV along c.", "Up to 11 eV, the mean ε₂, smoothed by 0.1 eV, has peaks of 3.8 at 8.7 eV and 3.9 at 9.9 eV.", "The onsets share the error of HSE06's gap. In our tests on crystals other than halides to which it gave 4 to 6 eV, HSE06 missed 14 measured band gaps by 0.4 eV on average, nearly always too narrow, and 28 edges of absorption by as much, either way.", "The remaining notes are on the crystal's structure and ground state.", "The crystal's relaxation moved far from the starting structure.", "The crystal lies 321 meV per atom above another structure of this formula, a measured one (COD 2002225) in space group P6_3."]}, "run_times": {"this_property": ["HSE06 single point with band energies (28 atoms, 24 k-points, bands at 3 k-points): 29 s on 16 vCPUs (AMD EPYC).", "r²SCAN single point with independent-particle optics, 2 runs (28 atoms, 60 k-points): 27 s (1 k-point for the optics, 62 empty bands) and 16 min (96 empty bands, k·p interpolation between the k-points) on 4 vCPUs (AMD EPYC).", "Together these used 73 vCPU-minutes."]}}